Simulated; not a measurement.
{"formula": "Ti4GeSi3", "space_group": "P2_1/m", "property": "dilute substitutional solute", "of": {"solute": "B", "on_the_site_of": "Si"}, "method": {"name": "r²SCAN supercell, relaxed in a fixed cell and corrected for its strain", "program": "dft", "known_error": "In pure non-magnetic metals, plain r²SCAN missed 22 measured heats of solution by 0.13 eV on average and up to 0.5, 32 changes of volume by 0.6 Å³ and up to 3.8, with transition metals' the worst, and 18 bindings with a vacancy by 0.07 eV and up to 0.2, and all three heats at saturation were 0.3 to 0.7 eV too high; no compound was checked."}, "notes": ["One atom of B took the place of one of Si in a supercell of 96 atoms that repeats every 10.0 Å, and the atoms were relaxed in the fixed cell. Each of three unlike sites was calculated.", "No site between the atoms was calculated, and B usually prefers one in a metal. Each relaxation kept its starting symmetry, so a lower form with less would have been missed. Zero-point motion and the entropy of vibrations are left out.", "An element's sites are numbered in the order in which the structure lists them."], "structure": {"cell": {"a": 5.018, "b": 3.649, "c": 13.133, "beta": 90.07}, "sites": [["Ti", "2e", 0.1252, 0.25, 0.0842], ["Ti", "2e", 0.1288, 0.25, 0.5871], ["Ti", "2e", 0.3662, 0.25, 0.8399], ["Ti", "2e", 0.3715, 0.25, 0.3413], ["Ge", "2e", 0.847, 0.25, 0.7737], ["Si", "2e", 0.6423, 0.25, 0.0223], ["Si", "2e", 0.6446, 0.25, 0.5214], ["Si", "2e", 0.8465, 0.25, 0.2735]], "relaxed_in": "r²SCAN", "starting_structure": "an ordered model of a disordered alloy, made by putting other elements into a structure from the Materials Project or the Crystallography Open Database and relaxing it with the learned potential PET-OMat"}, "values": {"replaces": "Si", "site": ["Si", "2e", 0.6423, 0.25, 0.0223], "heat_of_solution_from_its_element_eV": 0.28, "chemical_potential_of_the_replaced_atom_for_that_heat_from_its_element_eV": -0.27, "heat_of_solution_at_saturation_eV": 1.29, "change_of_volume_Å3_per_solute_atom": -8.3}, "ground_state": {"method": "r²SCAN", "program": "dft", "energy_above_hull_meV_per_atom": 14, "magnetic_order": "none"}, "notes_on_the_results": {"notes": ["Its heat of solution on Si1 is 0.28 eV, counted from α-rhombohedral B (space group R-3m). That is for the growth of the host that favours the solute most, with a chemical potential, counted from the element at 0 K, of −0.27 eV for Si, in equilibrium with solid Ti₅Ge₄ from the Materials Project and solid TiSi from the Materials Project. It would be 0.29 eV on Si2 and 0.40 eV on Si3. At saturation the heat on Si1 is 1.29 eV, with chemical potentials, counted from the elements at 0 K, of −1.01 eV for B and −0.27 eV for Si, in equilibrium with solid Ti₅Ge₄ from the Materials Project, solid TiSi from the Materials Project and solid TiB₂ from the Materials Project. The higher that is, the less dissolves there. The other elements' sites weren't calculated, and may be cheaper.", "Relaxing moves the nearest atoms: 2 Si by 0.13 Å inwards on average; 7 Ti by up to 0.13 Å inwards. By the cell's stress and the host's bulk modulus, each atom of B would shrink the crystal by 8.3 Å³, or 55% of a mean atom's volume. For the fixed cell's strain, 0.01 eV has been taken off its energy there. No moment was put on the solute."]}, "run_times": {"this_property": ["Choice of a supercell: 2 s on 16 vCPUs (AMD EPYC).", "r²SCAN single point, 9 runs: from 19 s (16 atoms, 576 k-points) to 8.7 min (96 atoms, 96 k-points) on 16 vCPUs (AMD EPYC), summing to 25 min.", "r²SCAN relaxation in a fixed cell, 6 runs (96 atoms, 12 k-points): from 78 s (4 steps) to 1.7 min (5 steps) on 16 vCPUs (AMD EPYC), summing to 8.7 min.", "Together these used 9.0 vCPU-hours.", "Its runs, timed or not, include those on the perfect crystal, but not any shared ones behind its elements' energies and its competing phases."]}}